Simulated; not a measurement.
{"formula": "PaBrCl3", "space_group": "C2/m", "property": "electric field gradients and quadrupole couplings", "method": {"name": "r²SCAN+rVV10", "program": "dft", "known_error": "In our tests on 74 crystals, none a known magnet or with a U, 83 quadrupole couplings lay typically 10% from the measured ones, but small ones can be far off, and in four salts with nearly degenerate d orbitals Fe's Mössbauer splittings were mostly 1.6 to 3 times too large."}, "notes": ["The gradients are for atoms at rest. Vzz is the tensor's principal value of largest size. A coupling is the size of eQVzz/h, for the isotope's tabulated quadrupole moment Q (Stone, IAEA, INDC(NDS)-0833, 2021). A site's number counts its element's sites in the structure's order.", "Spin–orbit coupling is left out, which can move the gradients at and beside Pa. In our tests it moved some heavy elements' by next to nothing, and Bi's in Bi₂Se₃ by over half.", "The gradients are those of the magnetic state, whose order, uneven filling of the orbitals or slight distortion can give a site a gradient or an asymmetry that the structure's symmetry forbids. Where it makes a site's atoms differ, the largest is given. An NQR line leaves out the hyperfine field of that order, which would split it.", "The remaining notes are on the crystal's structure and ground state.", "Few compounds of Pa have been made, so a missing competing phase is likelier than usual.", "A partly filled 5f shell has several states in r²SCAN, and a calculation can end in one that is up to 0.1 eV per atom above the lowest, with another gap and another ranking of the magnetic orders. An order of the 5f electrons can distort a crystal far more here than it really does: in our tests it strained a cubic one by 3.5%.", "r²SCAN puts the filled 5f levels of protactinium too high and the empty ones too low, so the real gap may be much wider than r²SCAN's, as it was by 1.5 to 2 eV in our tests of three dioxides.", "With spin–orbit coupling a gap in r²SCAN+rVV10 is usually too narrow, so it needn't be nearer the real one than the gap without.", "r²SCAN+rVV10 can choose the wrong magnetic order, or give one to a crystal that really has none."], "caution": "The crystal's structure or ground state is in some doubt; see the notes after the results.", "structure": {"cell": {"a": 11.463, "b": 8.371, "c": 8.618, "beta": 138.49}, "sites": [["Pa", "4i", 0.1257, 0, 0.3695], ["Br", "4i", 0.2145, 0, 0.7757], ["Cl", "4i", 0.1954, 0, 0.1328], ["Cl", "8j", 0.0532, 0.312, 0.3184]], "relaxed_in": "r²SCAN+rVV10", "starting_structure": "a calculated one from the Open Quantum Materials Database"}, "values": {"sites": {"Pa": {"Vzz_1e21_V_per_m2": null}, "Br": {"Vzz_1e21_V_per_m2": 12.0, "asymmetry": 0.74, "isotope": "79Br", "quadrupole_coupling_size_MHz": 89.5, "highest_NQR_line_MHz": 48.6}, "Cl1": {"Vzz_1e21_V_per_m2": 5.8, "asymmetry": 0.26, "Vzz_axis": "at 37° to its shortest bond (to Pa)", "isotope": "35Cl", "quadrupole_coupling_size_MHz": 11.5, "highest_NQR_line_MHz": 5.79}, "Cl2": {"Vzz_1e21_V_per_m2": 5.65, "asymmetry": 0.4, "Vzz_axis": "at 40° to its shortest bond (to Pa)", "isotope": "35Cl", "quadrupole_coupling_size_MHz": 11.2, "highest_NQR_line_MHz": 5.73}}}, "ground_state": {"method": "r²SCAN+rVV10", "program": "dft", "energy_above_hull_meV_per_atom": 4, "magnetic_order": "antiferromagnetic"}, "notes_on_the_results": {"notes": ["In 10²¹ V/m², Vzz comes out as +23.6 (asymmetry 0.33) at Pa. That isn't given as a value, since the f shell may be partly filled, and this calculation can't be relied on for which of its orbitals are filled.", "By Löwdin's projections, Cl1's p orbital along the axis of Vzz holds 1.69 electrons, and the two across it 1.81 each on average; Cl2's p orbital along the axis of Vzz holds 1.69 electrons, and the two across it 1.80 each on average. These counts move charge from anions to cations, so they compare only between sites with like neighbours, and to about 0.03 electron. In our tests an imbalance of under 0.2 electron followed the gradient poorly.", "The remaining notes are on the crystal's structure and ground state.", "The ground state's moments on protactinium are the spins alone, without the orbital moments that spin–orbit coupling brings. The real moments on protactinium, and their order, may be quite different, or they may vanish."]}, "run_times": {"this_property": ["r²SCAN+rVV10 single point with electric field gradients (20 atoms, 90 k-points, spin-polarised): 4.5 min on 16 vCPUs (Intel Xeon).", "r²SCAN+rVV10 single point (20 atoms, 90 k-points, spin-polarised): 3.7 min on 16 vCPUs (Intel Xeon).", "Together these used 2.2 vCPU-hours."]}}